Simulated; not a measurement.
{"formula": "FeRh4Zn2Sn", "space_group": "P4/mmm", "property": "orbital make-up of the electronic states", "method": {"name": "r²SCAN, with Löwdin's projections of the states", "program": "our DFT code", "known_error": "In our tests on 61 crystals, our DFT code and VASP agreed within 0.05 eV on a centre and 1 point on a share nine times in ten, but another choice of orbitals often changes a share by 10 to 60% of itself, and typically moves a centre by 0.1 eV, or by 0.3 for an early metal's d and 0.7 for a metal's p."}, "notes": ["Our DFT code projects the states on free atoms' orbitals, made orthogonal by Löwdin's method, and our own script averages over energy, so counts and shares are approximate.", "A shell's centre is the mean energy of the middle 80% of its filled states, over all its element's atoms, and its marks are the means around their 10% and 90% points. Its count includes its share of the bonds, so a formally empty shell has one too.", "In our tests against measurement (in arXiv:1505.05245 and arXiv:2007.11150), r²SCAN put the d states of Zn and Cd 1.6 to 3.2 eV too high.", "Energies are from the Fermi level, and states are counted down to −12 eV, or −17 for Zn 3d, Sn 5s and Sn 5p. A shell may have gaps between its marks, so its centre is a mean and needn't be a level. Weight in a distant band can pull a mark far out, and the centre too.", "Densities of states are of both spins, and are converged to about 5%, except beside narrow peaks and in dips. Those at the Fermi level are averaged over about 0.1 eV, so beside a steep edge they take in its tail.", "The rest of the states lies in shells that aren't named, such as most elements' outer s, or in no orbital, as between the atoms. Most metals' empty p shells aren't projected on, so their neighbours' counts and shares take in part of that weight.", "These states are calculated without spin–orbit coupling, which would split Sn 5p.", "The remaining notes are on the crystal's structure and ground state.", "r²SCAN puts the magnetic metals Cr, Fe and Co too low in energy beside many of their compounds, so one that has been made can seem unstable, most of all where that element is among its competing phases.", "r²SCAN can give a metal moments that are too large, or that the real one lacks, and can choose the wrong order."], "values": {"filled_shells": {"Fe 3d": {"electrons_per_atom": 6.4, "centre_eV": -3.9, "lower_mark_eV": -5.3, "upper_mark_eV": -1.4}, "Rh 4d": {"electrons_per_atom": 8.6, "centre_eV": -2.65, "lower_mark_eV": -5.1, "upper_mark_eV": -1.1}, "Zn 3d": {"electrons_per_atom": 10.0, "centre_eV": -7.27, "lower_mark_eV": -7.5, "upper_mark_eV": -6.4}, "Sn 5s": {"electrons_per_atom": 1.3, "centre_eV": -8.83, "lower_mark_eV": -10.3, "upper_mark_eV": -4.0}, "Sn 5p": {"electrons_per_atom": 2.8, "centre_eV": -4.6, "lower_mark_eV": -7.3, "upper_mark_eV": -1.7}}, "states_at_the_fermi_level_per_eV_per_atom": 0.19, "mean_states_per_eV_per_atom_in_ranges_from_the_fermi_level": {"−1.5 to 0 eV": 0.75, "−0.3 to 0 eV": 0.22, "0 to 0.3 eV": 0.17, "0 to 1.5 eV": 0.6}, "shares_at_the_fermi_level_percent": {"Rh 4d": 50, "Fe 3d": 21, "Sn 5p": 7, "Sn 5s": 2, "Zn 3d": 1, "the rest": 19}, "states_at_the_fermi_level_per_eV_per_atom_of_its_element": {"Fe 3d": 0.31, "Rh 4d": 0.19, "Zn 3d": 0.007, "Sn 5s": 0.025, "Sn 5p": 0.11}}, "structure": {"cell": {"a": 4.3, "c": 6.093}, "sites": [["Fe", "1a", 0, 0, 0], ["Rh", "4i", 0, 0.5, 0.2427], ["Zn", "1b", 0, 0, 0.5], ["Zn", "1c", 0.5, 0.5, 0], ["Sn", "1d", 0.5, 0.5, 0.5]], "relaxed_in": "r²SCAN", "starting_structure": "a calculated one from the Open Quantum Materials Database"}, "ground_state": {"method": "r²SCAN", "program": "our DFT code", "energy_above_hull_meV_per_atom": 8, "magnetic_order": "ferromagnetic"}, "notes_on_the_results": {"notes": ["Within 1.5 eV of the Fermi level the density of states, per eV and atom and averaged over about 0.1 eV, is highest (1.48) at the lower end of that range. Within 1.5 eV of the Fermi level it is lowest (0.16) at +0.15 eV."]}, "run_times": {"this_property": ["Our DFT code, r²SCAN single point with density of states (8 atoms, 384 k-points, 2,475-point k-mesh for the density of states, spin-polarised): 30 s on 16 vCPUs (AMD EPYC)."]}}